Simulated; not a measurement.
{"material": "amorphous SiO₂/largely crystalline HfO₂ with an oxide layer of 75% Zr and 25% Ta", "family": "dipole layers between amorphous silica and largely crystalline hafnia", "design": {"dopant": "Zr", "codopant": "Ta", "share": 25}, "added_cations_1e14_per_cm2": {"Ta": 1.81, "Zr": 5.44}, "method": "Learned potentials made this structure. NEP89 quenched the two films, and PET-MAD relaxed them, and then, with every mass set to 25 u, melted the middle of the stack at 5000 K, held it at 3200 K for 4.5 ps, cooled it to 1400 K in 9 ps and then to 100 K, and relaxed it. r²SCAN at 500 eV (PAW, Γ point, dipole correction) then relaxed it for up to 12 steps, towards 0.12 eV/Å. Atoms tagged 0 stayed where the potentials put them, and those tagged 2 moved as one body. The undoped stacks' and crystalline oxides' values were calculated beforehand in the DFT code, with the same PAW files. A threshold shift is the vacuum step of a blank, which is the same stack with a layer of HfO₂, less this stack's.", "check_against_measurements": "This method missed its check: for six elements, differences between mean shifts were 0.32 V off, where 0.25 was allowed and predicting no change gives 0.44. That supports a large change's direction, and not its size. The other quantities are unchecked. No measured shift was compared for Zr.", "limits": "There is no silicon channel, gate metal or fixed charge, and the layer was put at the interface by hand. The potentials have no explicit long-range electrostatics. PET-MAD's energies favour large dipoles more than r²SCAN's do, so it probably exaggerates differences between layers. The slab's free faces can set its gap. The melt's height is fixed by an assumed volume for each oxide, which the added thickness mostly repeats.", "note": "This is one small glass. Its step scatters from glass to glass by 0.6 to 1.2 V, depending on the layer, so only the mean of many is a prediction. A state's shares are as the DFT code divides it among the atoms, and another division would give other shares.", "zero_of_the_shifts": "The blank only adds HfO₂ to HfO₂, which should shift nothing, yet its vacuum step lies 0.26 ± 0.05 V from that of the stack with no layer, for an unknown cause. So the zero of these shifts is unsure by about that much, and those from the blank were mostly more negative than the measured ones. This layer's mean shift is negative from the blank and positive from the stack with no layer, so the calculation doesn't show which way it moves a threshold.", "threshold_shift_of_all_cells_V": {"mean": -0.126, "standard_error": 0.059, "cells": 127, "mean_from_the_stack_with_no_layer": 0.139}, "r2SCAN": {"vacuum_step_hafnia_less_silica_eV": -1.972, "slab_gap_eV": 3.966, "highest_filled_state_shares": {"Si": 0.0, "O": 0.94, "Hf": 0.06, "Zr": 0.0, "Ta": 0.0}, "lowest_empty_state_shares": {"Si": 0.0, "O": 0.35, "Hf": 0.06, "Zr": 0.45, "Ta": 0.14}, "threshold_shift_V": 0.58, "largest_force_left_eV_per_angstrom": 0.111, "dopants": {"Ta": {"effective_coordination_number": 4.86, "oxygen_bond_angstrom": 1.917, "share_of_its_oxygens_on_Si": 0.2, "share_of_its_oxygens_on_Hf": 0.4}, "Zr": {"effective_coordination_number": 5.75, "oxygen_bond_angstrom": 2.093, "share_of_its_oxygens_on_Si": 0.16, "share_of_its_oxygens_on_Hf": 0.56}}, "Si_O_Si_bridges": 45, "oxygens_on_one_Si": 6, "O_O_bonds": 0}, "structure_from_the_learned_potentials": {"cell_angstrom": [10.5, 10.5, 29.0], "elements": "Si O O O O O O O O O Si Si O Si O O O O O Si O O Si Si Si O O Si O O O O O Si Si Si Si O O O Si O Si O O Si O Si O O O O O O O Si Si O O Si O Si Si O O Si O O O O O Si Hf Hf O Hf Hf O O O Hf O Hf O O O O O O O O O O O Hf Hf O O O O O O O O O O O Hf O O O Hf O Hf Hf O Hf O O Hf O Hf Hf O O Hf O O Hf O O Hf Hf O Hf O O O Hf O Hf O O Hf O O O Zr O O O O Ta Zr O Zr O Zr O O O O O Ta O O Zr Zr O", "tags": "0100100000001111101000011001101000111101010101101010101100100110000111101112121222122222222111221122211212211212121112121222111221112121111212211111111111111111111111111", "positions_angstrom": [[1.001, 0.464, 6.119], [0.596, 9.328, 9.99], [0.733, 9.462, 5.492], [10.414, 1.648, 5.777], [2.729, 8.751, 11.435], [9.079, 9.995, 8.456], [3.467, 5.588, 7.331], [7.79, 6.24, 5.131], [2.524, 7.428, 5.506], [0.857, 7.606, 7.444], [3.625, 1.691, 6.582], [9.263, 5.832, 5.714], [9.851, 2.438, 11.966], [4.141, 9.499, 11.575], [7.636, 1.23, 12.679], [7.493, 3.809, 12.059], [6.922, 6.438, 11.559], [1.061, 4.887, 7.68], [0.071, 7.065, 16.086], [0.24, 6.236, 8.073], [2.949, 3.075, 7.069], [9.174, 3.035, 7.81], [0.988, 7.881, 5.841], [7.85, 5.162, 11.242], [3.53, 3.061, 10.658], [4.939, 6.402, 5.183], [7.831, 2.153, 5.753], [0.586, 2.611, 10.908], [10.449, 6.453, 9.595], [4.55, 7.909, 7.263], [4.667, 2.088, 9.97], [6.599, 3.22, 7.81], [0.977, 0.293, 7.725], [2.572, 4.368, 7.943], [8.208, 2.368, 11.691], [0.055, 0.032, 9.03], [0.161, 5.806, 11.043], [7.421, 8.89, 10.288], [10.41, 6.859, 5.121], [5.343, 8.441, 11.91], [3.802, 6.824, 6.298], [7.958, 2.283, 10.048], [9.294, 2.764, 6.187], [7.904, 4.793, 9.63], [5.089, 1.95, 5.915], [6.348, 7.771, 10.841], [3.045, 4.095, 9.475], [7.906, 3.385, 8.788], [2.172, 2.27, 11.171], [3.947, 0.714, 7.816], [4.015, 0.082, 12.743], [9.305, 6.053, 7.338], [0.158, 1.493, 9.779], [6.349, 5.993, 7.293], [7.064, 3.991, 20.19], [4.156, 4.306, 13.539], [7.565, 9.588, 8.787], [6.233, 4.165, 5.356], [0.902, 7.082, 11.743], [6.339, 5.727, 5.686], [6.504, 0.295, 8.561], [4.96, 0.705, 9.096], [1.132, 8.683, 11.393], [2.498, 0.951, 5.671], [7.126, 8.416, 7.768], [6.422, 2.822, 6.224], [9.533, 4.225, 5.461], [9.278, 5.643, 11.82], [5.563, 7.189, 9.551], [4.14, 3.848, 11.959], [4.519, 10.036, 10.097], [5.906, 7.376, 7.998], [1.751, 2.936, 19.756], [8.784, 2.888, 19.774], [0.071, 9.634, 16.378], [8.853, 6.944, 23.45], [5.462, 7.914, 19.867], [1.85, 8.199, 21.866], [5.459, 9.186, 18.309], [1.853, 0.224, 22.061], [3.602, 9.611, 22.35], [5.352, 8.199, 21.868], [8.705, 8.262, 16.322], [0.105, 5.795, 23.874], [3.602, 2.988, 23.821], [8.852, 5.472, 22.064], [0.102, 8.234, 23.823], [5.351, 2.948, 21.864], [7.098, 2.987, 23.82], [7.102, 8.237, 23.825], [3.604, 0.548, 23.874], [1.764, 9.412, 18.375], [3.645, 4.128, 20.15], [3.318, 9.751, 16.596], [3.602, 4.36, 22.35], [0.102, 9.609, 22.352], [3.733, 6.801, 19.66], [3.504, 1.916, 16.098], [0.103, 2.986, 23.819], [7.101, 0.547, 23.879], [1.853, 2.949, 21.865], [5.471, 1.241, 18.002], [9.165, 3.989, 18.07], [3.603, 5.797, 23.877], [4.421, 6.35, 16.666], [8.851, 8.199, 21.868], [5.354, 0.223, 22.06], [0.017, 0.104, 18.477], [1.963, 6.782, 17.834], [5.351, 5.474, 22.061], [0.124, 9.271, 20.229], [7.102, 9.61, 22.354], [3.349, 1.633, 19.435], [1.854, 6.944, 23.448], [5.409, 2.794, 19.666], [7.03, 6.79, 19.815], [7.126, 0.011, 18.5], [8.851, 0.223, 22.065], [7.511, 9.971, 16.452], [5.353, 1.695, 23.448], [7.144, 9.338, 20.228], [8.852, 1.695, 23.45], [5.352, 6.945, 23.45], [7.101, 5.798, 23.874], [3.608, 9.342, 20.19], [3.806, 10.427, 18.427], [1.7, 1.079, 14.377], [0.103, 0.547, 23.875], [1.853, 1.696, 23.448], [0.137, 6.715, 19.589], [0.256, 1.544, 19.83], [1.782, 7.923, 19.788], [7.101, 4.36, 22.349], [8.806, 1.334, 18.169], [0.103, 4.36, 22.349], [0.06, 4.037, 20.291], [7.063, 1.544, 19.899], [8.951, 9.33, 14.397], [8.802, 7.708, 19.732], [1.855, 5.474, 22.058], [0.016, 5.651, 17.607], [3.598, 8.238, 23.82], [8.851, 2.949, 21.866], [3.578, 5.314, 18.298], [9.65, 1.276, 14.835], [5.238, 3.581, 14.512], [7.116, 7.221, 15.485], [5.466, 2.549, 16.165], [2.71, 4.003, 14.235], [0.677, 4.272, 10.756], [7.499, 2.317, 15.856], [0.398, 9.659, 12.496], [0.241, 10.167, 14.31], [3.681, 0.041, 14.71], [4.624, 5.878, 13.712], [1.691, 8.37, 16.472], [5.055, 3.86, 17.891], [7.624, 0.557, 14.624], [1.838, 9.03, 14.573], [5.58, 0.785, 15.003], [0.722, 1.666, 17.142], [4.64, 8.597, 14.726], [1.894, 4.211, 18.11], [5.291, 6.974, 15.129], [8.81, 6.764, 17.803], [8.899, 9.214, 18.334], [1.795, 2.755, 15.511], [9.416, 2.598, 16.572], [0.2, 4.082, 15.979]]}, "structure_after_r2SCAN": {"cell_angstrom": [10.5, 10.5, 29.0], "elements": "Si O O O O O O O O O Si Si O Si O O O O O Si O O Si Si Si O O Si O O O O O Si Si Si Si O O O Si O Si O O Si O Si O O O O O O O Si Si O O Si O Si Si O O Si O O O O O Si Hf Hf O Hf Hf O O O Hf O Hf O O O O O O O O O O O Hf Hf O O O O O O O O O O O Hf O O O Hf O Hf Hf O Hf O O Hf O Hf Hf O O Hf O O Hf O O Hf Hf O Hf O O O Hf O Hf O O Hf O O O Zr O O O O Ta Zr O Zr O Zr O O O O O Ta O O Zr Zr O", "tags": "0100100000001111101000011001101000111101010101101010101100100110000111101112121222122222222111221122211212211212121112121222111221112121111212211111111111111111111111111", "positions_angstrom": [[1.001, 0.464, 6.119], [0.639, 9.214, 9.863], [0.733, 9.462, 5.492], [10.414, 1.648, 5.777], [2.784, 8.564, 11.258], [9.079, 9.995, 8.456], [3.467, 5.588, 7.331], [7.79, 6.24, 5.131], [2.524, 7.428, 5.506], [0.857, 7.606, 7.444], [3.625, 1.691, 6.582], [9.263, 5.832, 5.714], [9.833, 2.427, 11.942], [4.145, 9.386, 11.447], [7.621, 1.126, 12.509], [7.484, 3.761, 12.052], [6.979, 6.426, 11.573], [1.061, 4.887, 7.68], [0.11, 6.872, 15.788], [0.24, 6.236, 8.073], [2.949, 3.075, 7.069], [9.174, 3.035, 7.81], [0.988, 7.881, 5.841], [7.87, 5.122, 11.258], [3.513, 2.989, 10.613], [4.939, 6.402, 5.183], [7.831, 2.153, 5.753], [0.574, 2.558, 10.885], [10.419, 6.414, 9.596], [4.55, 7.909, 7.263], [4.66, 2.014, 9.971], [6.599, 3.22, 7.81], [0.977, 0.293, 7.725], [2.572, 4.368, 7.943], [8.201, 2.336, 11.631], [0.062, -0.024, 9.011], [0.164, 5.738, 11.026], [7.448, 8.874, 10.282], [10.41, 6.859, 5.121], [5.375, 8.404, 11.879], [3.802, 6.824, 6.298], [7.953, 2.263, 10.007], [9.294, 2.764, 6.187], [7.92, 4.781, 9.644], [5.089, 1.95, 5.915], [6.396, 7.735, 10.824], [3.045, 4.06, 9.464], [7.906, 3.385, 8.788], [2.156, 2.217, 11.142], [3.947, 0.714, 7.816], [3.927, 0.0, 12.565], [9.305, 6.053, 7.338], [0.137, 1.405, 9.806], [6.349, 5.993, 7.293], [7.12, 3.657, 19.888], [4.161, 4.233, 13.45], [7.565, 9.588, 8.787], [6.233, 4.165, 5.356], [0.919, 7.007, 11.719], [6.339, 5.727, 5.686], [6.504, 0.295, 8.561], [4.964, 0.666, 9.072], [1.186, 8.571, 11.256], [2.498, 0.951, 5.671], [7.126, 8.416, 7.768], [6.422, 2.822, 6.224], [9.533, 4.225, 5.461], [9.308, 5.557, 11.843], [5.597, 7.145, 9.552], [4.146, 3.754, 11.9], [4.546, 9.928, 9.99], [5.906, 7.376, 7.998], [1.792, 2.596, 19.397], [8.843, 2.556, 19.473], [0.155, 9.428, 16.131], [8.903, 6.568, 23.131], [5.506, 7.585, 19.54], [1.899, 7.822, 21.546], [5.508, 8.893, 18.003], [1.902, -0.152, 21.741], [3.652, 9.234, 22.03], [5.402, 7.822, 21.548], [8.762, 8.031, 15.994], [0.155, 5.418, 23.554], [3.652, 2.612, 23.502], [8.902, 5.096, 21.745], [0.152, 7.858, 23.503], [5.4, 2.572, 21.545], [7.148, 2.61, 23.501], [7.151, 7.861, 23.506], [3.653, 0.171, 23.555], [1.802, 9.063, 18.104], [3.653, 3.808, 19.83], [3.302, 9.574, 16.366], [3.652, 3.983, 22.03], [0.152, 9.233, 22.033], [3.768, 6.48, 19.364], [3.605, 1.718, 15.904], [0.152, 2.61, 23.499], [7.151, 0.171, 23.56], [1.902, 2.573, 21.545], [5.521, 0.967, 17.752], [9.201, 3.728, 17.826], [3.653, 5.421, 23.557], [4.538, 6.16, 16.465], [8.901, 7.823, 21.548], [5.404, -0.153, 21.741], [0.062, -0.216, 18.21], [1.995, 6.433, 17.512], [5.401, 5.097, 21.742], [0.153, 8.917, 19.922], [7.151, 9.233, 22.035], [3.396, 1.306, 19.179], [1.903, 6.568, 23.128], [5.472, 2.474, 19.378], [7.062, 6.456, 19.477], [7.168, -0.288, 18.208], [8.901, -0.154, 21.746], [7.544, 9.722, 16.173], [5.402, 1.318, 23.129], [7.195, 8.988, 19.912], [8.902, 1.319, 23.13], [5.401, 6.568, 23.131], [7.15, 5.422, 23.555], [3.657, 8.997, 19.891], [3.864, 10.129, 18.175], [1.722, 0.963, 14.311], [0.152, 0.171, 23.556], [1.903, 1.32, 23.128], [0.154, 6.39, 19.253], [0.3, 1.196, 19.581], [1.824, 7.562, 19.475], [7.15, 3.984, 22.03], [8.858, 1.04, 17.882], [0.153, 3.984, 22.029], [0.151, 3.71, 19.956], [7.126, 1.212, 19.627], [9.035, 9.14, 14.135], [8.823, 7.394, 19.409], [1.905, 5.098, 21.738], [0.008, 5.411, 17.269], [3.648, 7.862, 23.5], [8.901, 2.572, 21.546], [3.655, 5.012, 17.984], [9.651, 1.077, 14.626], [5.295, 3.55, 14.391], [7.192, 7.027, 15.161], [5.542, 2.364, 15.929], [2.746, 3.93, 14.201], [0.675, 4.213, 10.704], [7.539, 2.088, 15.636], [0.498, 9.63, 12.305], [0.319, 10.035, 14.127], [3.704, -0.07, 14.531], [4.571, 5.818, 13.517], [1.763, 8.103, 16.173], [5.167, 3.611, 17.646], [7.656, 0.332, 14.378], [1.905, 8.858, 14.325], [5.628, 0.628, 14.734], [0.77, 1.473, 16.976], [4.679, 8.474, 14.597], [2.074, 3.791, 17.638], [5.345, 6.843, 14.913], [8.819, 6.485, 17.456], [8.94, 8.919, 18.029], [1.885, 2.654, 15.496], [9.438, 2.36, 16.316], [0.171, 3.886, 15.719]]}, "run_times": ["melt and quench of 2 cells with the learned potential PET-MAD, 64 runs (169 atoms): 3,575 to 5,745 s each on 4 vCPUs (AMD EPYC).", "r²SCAN relaxation, 128 runs (169 atoms): 101 to 1,097 s each on 16 vCPUs (AMD EPYC, Intel Xeon).", "HSE06 single point, 4 runs (169 atoms): 649 to 826 s each on 16 vCPUs (AMD EPYC, Intel Xeon)."]}